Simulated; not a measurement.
{"formula": "Cu6Hg3Sb4S12", "space_group": "R3", "property": "effective masses", "method": {"name": "r²SCAN without spin–orbit coupling or phonons, as the bare bands' conductivity masses, averaged over each edge's carriers at 300 K", "program": "The DFT code and BoltzTraP2 26.3.1"}, "notes": ["A carrier's mass is the harmonic mean over directions.", "The distance to the next band is the least at one k-point, among the states within 0.1 eV of the edge.", "A density-of-states mass gives the effective density of states at 300 K, and can lie under the conductivity mass where a band isn't parabolic.", "Spin–orbit coupling on its heavy atoms can change the masses markedly.", "Spin–orbit coupling splits a degenerate valence top, and can make the holes' density-of-states mass lighter.", "The remaining notes are on the crystal's structure and ground state.", "r²SCAN puts Cu's and Ag's filled d levels too high, so such a compound's gap is typically 0.6 to 1.1 eV too narrow, and can close."], "caution": "Some of these results are doubtful; see the notes after them.", "structure": {"cell": {"a": 14.076, "c": 9.511}, "sites": [["Cu", "9b", 0.0305, 0.4386, 0], ["Cu", "9b", 0.0512, 0.8931, 0.6725], ["Hg", "9b", 0.106, 0.7443, 0.0066], ["Sb", "3a", 0, 0, 0.3059], ["Sb", "9b", 0.1657, 0.049, 0.9954], ["S", "9b", 0.027, 0.4236, 0.759], ["S", "9b", 0.0623, 0.8864, 0.4304], ["S", "9b", 0.1047, 0.764, 0.7312], ["S", "9b", 0.1899, 0.0612, 0.7392]], "relaxed_in": "r²SCAN", "starting_structure": "a calculated one from the Materials Project"}, "values": {"electron_mass_mₑ": 0.13, "electron_masses_by_direction_mₑ": {"in the ab plane": 0.13, "along c": 0.14}, "electron_density_of_states_mass_mₑ": 0.12, "effective_density_of_conduction_states_at_300_K_per_cm3": 1e+18, "conduction_bottom_at": "Γ", "distance_to_the_next_conduction_band_eV": 0.8, "hole_mass_mₑ": 0.8, "hole_masses_by_direction_mₑ": {"in the ab plane": 0.67, "along c": 1.3}, "hole_density_of_states_mass_mₑ": 1.7, "effective_density_of_valence_states_at_300_K_per_cm3": 5.5e+19, "valence_top_at": "Γ", "distance_to_the_next_valence_band_eV": 0.0}, "ground_state": {"method": "r²SCAN", "program": "dft", "energy_above_hull_meV_per_atom": 16, "magnetic_order": "none"}, "notes_on_the_results": {"notes": ["Two bands meet at the valence top, to within 5 meV.", "The gap of these bands, 0.43 eV, is well under HSE06's with spin–orbit coupling, 1.09, so a light band's mass is probably too light.", "The remaining notes are on the crystal's structure and ground state.", "The ground state's band edges weren't searched for again with spin–orbit coupling, so its gap with that may be too wide."], "on_the_method": {"known_error": "These bands' gap is far from HSE06's, which our tests don't cover, and a light band's mass can then be off by a factor of two or more."}}, "run_times": {"this_property": ["r²SCAN single point with band energies, 6 runs (25 atoms, 54 k-points): from 26 s (bands at 23 k-points) to 2.3 min (bands at 258 k-points) on 16 vCPUs (AMD EPYC), summing to 10 min.", "BoltzTraP2, band interpolation and Boltzmann transport (25 atoms, 4 bands, 690 irreducible k-points): 11 s on 4 vCPUs (Intel Xeon).", "Together these used 2.7 vCPU-hours."]}}